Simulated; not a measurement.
{"formula": "CaPd2Ag", "space_group": "P4/mmm", "property": "optical response and colour of a metal", "method": {"name": "r²SCAN", "program": "dft", "known_error": "In our tests on 21 metals, its reflectance near 633 nm missed the measured one by 4 percentage points in the median, but by 19 to 28 in copper, TiN and AuAl₂, and in an earlier test by 38 in VN."}, "notes": ["The spectrum is that of independent particles, without local fields or spin–orbit coupling. The free electrons' damping isn't calculated, but taken as 0.1 eV. The transitions between bands are smeared by 0.1 eV, and their lifetimes, which would smooth peaks and dips, are left out.", "A reflectance is a flat surface's at normal incidence, and the colour is that of its mirror reflection in daylight. They and ε are means over polarisations. The film is free-standing and has that mean ε, and the sunlight is AM1.5G. The sphere is far smaller than the wavelength, and a value for a range is a mean over photon energy. The dip is the lowest clear local minimum from 390 to 750 nm, and its place is only rough.", "r²SCAN puts the filled d bands of Ag too high, so any transitions from them begin too low, in a true metal by some tenths of an eV.", "The lowest plasmon is taken as the first energy at which ε₁ rises through zero with an ε₂ under 2, or under 5 if that zero is sharp. The strongest peak of energy loss can lie far higher. Over 8 eV ε₁ often grazes zero, so the plasmon can be many eV wide, and another zero could have counted. Its energy hasn't been tested against measurement."], "structure": {"cell": {"a": 4.254, "c": 3.92}, "sites": [["Ca", "1a", 0, 0, 0], ["Pd", "2e", 0, 0.5, 0.5], ["Ag", "1c", 0.5, 0.5, 0]], "relaxed_in": "r²SCAN", "starting_structure": "a calculated one from the Alexandria database"}, "values": {"unscreened_plasma_energy_of_free_electrons_eV": 5.28, "least_unscreened_plasma_energy_over_polarisations_eV": 5.18, "polarisation_of_plasmon_and_onset": "none, as they are those of the mean ε", "lowest_plasmon_eV": 8.61, "interband_onset_eV": 0.87, "reflectance_percent": {"450 nm": 44, "550 nm": 48, "633 nm": 52, "650 nm": 53}, "permittivity_at_633_nm": {"ε1": -2.1, "ε2": 15}, "dip_in_reflectance": {"wavelength_nm": 480, "reflectance_percent": 41}, "interband_ε2": {"0.5 eV": 0.0, "0.75 eV": 0.04, "1 eV": 7.5, "1.25 eV": 14, "1.5 eV": 24, "2 eV": 14, "3 eV": 13, "5 eV": 5.6}, "plasmonic_quality_−ε1/ε2_at_633_nm": 0.14, "colour_CIELAB": {"L*": 75, "a*": 4, "b*": 4, "C*": 5}, "sunlight_absorbed_by_an_opaque_piece_percent": 46, "daylight_through_a_10_nm_film_percent": 34, "width_of_hyperbolic_range_eV": 0.0, "absorption_of_a_small_sphere_in_water_um2_per_um3": {"400 to 700 nm": 18, "700 to 1350 nm": 7.1}, "mean_interband_ε2_from_800_to_2500_nm": 8.8}, "ground_state": {"method": "r²SCAN", "program": "dft", "energy_above_hull_meV_per_atom": 38, "magnetic_order": "none"}, "notes_on_the_results": {"notes": ["The free electrons' plasma energy is 5.28 eV (5.3 across c and 5.2 along c). The mean ε₁ first rises through zero at 0.98 eV, but with an ε₂ of 9.1 that is too damped to count as a plasmon. The lowest zero that is sharp, or has little loss, is the plasmon at 8.61 eV.", "Up to 8 eV, the mean ε₂ of the transitions between bands has local peaks of 26 at 1.6 eV and 14 at 2.9 eV. It first reaches 1 at 0.87 eV. A clear window, in which it stays under 1 just above the plasmon, is looked for only where the plasmon lies under 5 eV.", "At 633 nm, by axis, ε is −3.6 + 15i across c and 1.0 + 14i along c. Depending on the polarisation, it reflects 54% across c and 47% along c, a contrast of 8 points by the unrounded values.", "Between 0.5 and 5 eV, a small sphere of it in water absorbs with its most prominent peak at 0.94 eV, where its cross-section for each volume is 14 μm² per μm³ and ε is −4.6 + 5.7i for the polarisation that absorbs most. By 5 eV that cross-section has risen further, to 85. The sphere's plasmon needs ε₁ near −3.5 and a small ε₂.", "From 1.88 eV to 2.49 eV, ε₁ is negative for one polarisation and positive for another, and that is the widest of several such stretches. But to count as hyperbolic it has to be larger in size than ε₂ in both, and no such range is 0.05 eV wide. Within that stretch it comes nearest at 2.32 eV, where ε is −1.7 + 11i across c and 1.9 + 13i along c."]}, "run_times": {"this_property": ["r²SCAN single point with independent-particle optics (4 atoms, 784 k-points, 392-point k-mesh for the optics, 70 bands, k·p interpolation between the k-points): 36 s on 4 vCPUs (AMD EPYC)."]}}